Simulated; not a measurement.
{"formula": "Ac2CoSnO6", "space_group": "C2/m", "property": "band gap", "method": {"name": "HSE06, without phonons or spin–orbit coupling, but for the values that name the coupling", "program": "dft", "known_error": "In our tests on 44 magnetic insulators of 3d metals, HSE06 missed the measured gap, mostly an edge of absorption, by 0.7 eV on average, and was usually too wide."}, "notes": ["Whether the gap is direct is judged in the zone of the magnetic cell, which is twice as large as the crystal's primitive cell and folds its bands.", "Excitations within a partly filled d shell can absorb light far below this gap.", "That is with the moments along c, and is only an estimate, since a magnet's band edges may be other states in the two methods.", "The remaining notes are on the crystal's structure and ground state.", "r²SCAN+U can choose the wrong magnetic order, or give one to a crystal that really has none."], "values": {"band_gap_eV": 3.9, "gap_type": "indirect, but nearly direct", "least_direct_gap_eV": 3.92, "band_gap_with_spin_orbit_eV": 3.9, "sizes_of_the_largest_moments_within_atomic_spheres_μB": {"Co": 2.62}}, "structure": {"cell": {"a": 10.034, "b": 5.726, "c": 5.837, "beta": 125.6}, "sites": [["Co", "2a", 0, 0, 0], ["Ac", "4i", 0.2512, 0, 0.7581], ["Sn", "2d", 0, 0.5, 0.5], ["O", "4i", 0.2543, 0, 0.3348], ["O", "8j", 0.0449, 0.2514, 0.7913]], "relaxed_in": "r²SCAN+U (U = 2.3 eV on Co)", "starting_structure": "a calculated one from the Alexandria database"}, "ground_state": {"method": "r²SCAN+U", "program": "dft", "energy_above_hull_meV_per_atom": 0, "band_gap_eV": 3.11, "band_gap_with_spin_orbit_eV": 3.12, "magnetic_order": "antiferromagnetic"}, "notes_on_the_results": {"notes": ["Spin–orbit coupling doesn't change the gap in r²SCAN+U on this structure, and so is taken not to change HSE06's."]}, "run_times": {"this_property": ["HSE06 single point with band energies (20 atoms, 24 k-points, bands at 5 k-points, spin-polarised): 42 s on 32 vCPUs (Intel Xeon)."]}}